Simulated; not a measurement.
{"formula": "Hg7InS6Cl5", "space_group": "P-1", "property": "electric field gradients and quadrupole couplings", "method": {"name": "r²SCAN+rVV10", "program": "dft", "known_error": "These runs use's own PAW data, which differ from the ground state's."}, "notes": ["The gradients are for atoms at rest. Vzz is the tensor's principal value of largest size. A coupling is the size of eQVzz/h, for the isotope's tabulated quadrupole moment Q (Stone, IAEA, INDC(NDS)-0833, 2021). A site's number counts its element's sites in the structure's order.", "Spin–orbit coupling is left out, which can move the gradients at and beside Hg and In. In our tests it moved some heavy elements' by next to nothing, and Bi's in Bi₂Se₃ by over half.", "The remaining notes are on the crystal's structure and ground state.", "The gap in r²SCAN+rVV10 is typically 20 to 30% too narrow, by our tests."], "caution": "Some of these results are doubtful; see the notes after them.", "structure": {"cell": {"a": 7.41, "b": 10.382, "c": 13.747, "alpha": 108.74, "beta": 104.99, "gamma": 93.9}, "sites": [["Hg", "1a", 0, 0, 0], ["Hg", "1h", 0.5, 0.5, 0.5], ["Hg", "2i", 0.0277, 0.3893, 0.663], ["Hg", "2i", 0.2147, 0.368, 0.9444], ["Hg", "2i", 0.2887, 0.1239, 0.5617], ["Hg", "2i", 0.3125, 0.7139, 0.9404], ["Hg", "2i", 0.3703, 0.9571, 0.23], ["Hg", "2i", 0.3762, 0.4589, 0.2306], ["In", "2i", 0.1185, 0.8624, 0.6763], ["S", "2i", 0.0432, 0.4995, 0.8512], ["S", "2i", 0.1292, 0.2899, 0.5064], ["S", "2i", 0.1307, 0.8324, 0.0657], ["S", "2i", 0.3609, 0.6249, 0.3924], ["S", "2i", 0.3672, 0.2696, 0.0732], ["S", "2i", 0.396, 0.9311, 0.6015], ["Cl", "2i", 0.0261, 0.9215, 0.3282], ["Cl", "2i", 0.1372, 0.2059, 0.2489], ["Cl", "2i", 0.2611, 0.6454, 0.6687], ["Cl", "2i", 0.3226, 0.9748, 0.8674], ["Cl", "2i", 0.4829, 0.3191, 0.8301]], "relaxed_in": "r²SCAN+rVV10", "starting_structure": "a measured one from the Crystallography Open Database"}, "values": {"sites": {"Hg1": {"Vzz_1e21_V_per_m2": -65.4, "asymmetry": 0.07, "Vzz_axis": "towards a neighbouring S", "isotope": "201Hg", "quadrupole_coupling_size_MHz": 612, "highest_NQR_line_MHz": 306}, "Hg2": {"Vzz_1e21_V_per_m2": -68.4, "asymmetry": 0.16, "Vzz_axis": "towards a neighbouring S", "isotope": "201Hg", "quadrupole_coupling_size_MHz": 640, "highest_NQR_line_MHz": 321}, "Hg3": {"Vzz_1e21_V_per_m2": -50.2, "asymmetry": 0.64, "Vzz_axis": "towards a neighbouring S", "isotope": "201Hg", "quadrupole_coupling_size_MHz": 470, "highest_NQR_line_MHz": 251}, "Hg4": {"Vzz_1e21_V_per_m2": -59.6, "asymmetry": 0.44, "Vzz_axis": "towards a neighbouring S", "isotope": "201Hg", "quadrupole_coupling_size_MHz": 557, "highest_NQR_line_MHz": 287}, "Hg5": {"Vzz_1e21_V_per_m2": -66.6, "asymmetry": 0.08, "Vzz_axis": "towards a neighbouring S", "isotope": "201Hg", "quadrupole_coupling_size_MHz": 623, "highest_NQR_line_MHz": 312}, "Hg6": {"Vzz_1e21_V_per_m2": 47.5, "asymmetry": 0.71, "Vzz_axis": "at 86° to its shortest bond (to S)", "isotope": "201Hg", "quadrupole_coupling_size_MHz": 445, "highest_NQR_line_MHz": 240}, "Hg7": {"Vzz_1e21_V_per_m2": -61.3, "asymmetry": 0.2, "Vzz_axis": "towards a neighbouring S", "isotope": "201Hg", "quadrupole_coupling_size_MHz": 574, "highest_NQR_line_MHz": 289}, "Hg8": {"Vzz_1e21_V_per_m2": -61.4, "asymmetry": 0.23, "Vzz_axis": "towards a neighbouring S", "isotope": "201Hg", "quadrupole_coupling_size_MHz": 574, "highest_NQR_line_MHz": 290}, "In": {"Vzz_1e21_V_per_m2": -2.95, "asymmetry": 0.8, "isotope": "115In", "quadrupole_coupling_size_MHz": 55.1, "highest_NQR_line_MHz": 8.69}, "S1": {"Vzz_1e21_V_per_m2": -8.4, "asymmetry": 0.82, "isotope": "33S", "quadrupole_coupling_size_MHz": 14.1, "highest_NQR_line_MHz": 7.8}, "S2": {"Vzz_1e21_V_per_m2": -11.4, "asymmetry": 0.25, "isotope": "33S", "quadrupole_coupling_size_MHz": 19.2, "highest_NQR_line_MHz": 9.7}, "S3": {"Vzz_1e21_V_per_m2": -8.61, "asymmetry": 0.5, "isotope": "33S", "quadrupole_coupling_size_MHz": 14.4, "highest_NQR_line_MHz": 7.52}, "S4": {"Vzz_1e21_V_per_m2": -12.7, "asymmetry": 0.15, "isotope": "33S", "quadrupole_coupling_size_MHz": 21.4, "highest_NQR_line_MHz": 10.7}, "S5": {"Vzz_1e21_V_per_m2": -7.01, "asymmetry": 0.24, "isotope": "33S", "quadrupole_coupling_size_MHz": 11.8, "highest_NQR_line_MHz": 5.94}, "S6": {"Vzz_1e21_V_per_m2": -10.1, "asymmetry": 0.46, "isotope": "33S", "quadrupole_coupling_size_MHz": 16.9, "highest_NQR_line_MHz": 8.76}, "Cl1": {"Vzz_1e21_V_per_m2": 10.0, "asymmetry": 0.15, "isotope": "35Cl", "quadrupole_coupling_size_MHz": 19.8, "highest_NQR_line_MHz": 9.92}, "Cl2": {"Vzz_1e21_V_per_m2": 9.58, "asymmetry": 0.13, "isotope": "35Cl", "quadrupole_coupling_size_MHz": 18.9, "highest_NQR_line_MHz": 9.49}, "Cl3": {"Vzz_1e21_V_per_m2": 10.2, "asymmetry": 0.29, "isotope": "35Cl", "quadrupole_coupling_size_MHz": 20.2, "highest_NQR_line_MHz": 10.2}, "Cl4": {"Vzz_1e21_V_per_m2": 9.58, "asymmetry": 0.38, "isotope": "35Cl", "quadrupole_coupling_size_MHz": 18.9, "highest_NQR_line_MHz": 9.69}, "Cl5": {"Vzz_1e21_V_per_m2": 2.5, "asymmetry": 0.89, "isotope": "35Cl", "quadrupole_coupling_size_MHz": 4.94, "highest_NQR_line_MHz": 2.77}}}, "ground_state": {"method": "r²SCAN+rVV10", "program": "dft", "energy_above_hull_meV_per_atom": 0, "magnetic_order": "none"}, "notes_on_the_results": {"notes": ["We haven't compared a gradient at Hg1, Hg2, Hg3, Hg4, Hg5, Hg6, Hg7 and Hg8 with measurement, so the known error doesn't cover it.", "Where the asymmetry is near 1, Vzz's sign and axis say little."]}, "run_times": {"this_property": ["r²SCAN+rVV10 single point with electric field gradients (38 atoms, 54 k-points): 1.8 min on 16 vCPUs (Intel Xeon)."]}}